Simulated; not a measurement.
{"material": "RuO₂ on 3C-SiC(110)", "family": "contacts to silicon carbide", "design": {"semiconductor": "3C-SiC", "face": "(110)", "contact": "RuO2"}, "name": "RuO₂ on 3C-SiC(110)", "semiconductor": "3C-SiC", "semiconductor_face": "(110)", "contact": "RuO2", "contact_structure": "rutile type", "contact_space_group": "P4_2/mnm", "spin": "none, so any magnetic order is left out", "terminating_element": null, "segregated_element": null, "method": "Periodic cells of alternating semiconductor and contact, each with two interfaces and its own orientation of the contact, which takes the strain. The learned potential PET-MAD chose each cell's endings and arrangement. Our DFT code then relaxed all but the semiconductor's middle in r²SCAN (PAW, 480 eV). A barrier joins r²SCAN's Fermi level to the bulk's HSE06 band edges through the electrostatic potential in that middle, with spin–orbit coupling in the valence edge. It and the interface energy are means of the cell's two interfaces. The interface energy is against the bulk semiconductor and the strained contact, whose strain energy is the learned potential's, at the chemical potentials given, which are in the middle of any range that is left free, and against the pure element for any added atoms. That with no reservoir has each cell at the potentials that favour it least, of those that the two crystals allow. A relaxation has settled once its forces are under 0.12 eV/Å and the next step promises under 0.03 eV, or once they are under 0.35 eV/Å and two steps have gained under 0.03 eV.", "check_against_measurements": {"summary": "This method failed its comparison with measurements on such contacts. Against 8 published barriers of cleanly laid or reacted contacts on bare 6H-SiC, it was 0.39 eV off (root mean square), and 0.18 eV too high on average. Seven more, on oxygen-covered 3C-SiC, were 0.71 eV too low. Over all 15, the difference between two contacts was 0.51 eV off, which is worse than the 0.41 eV of predicting none, and had the right sign in only 12 of 23 pairs that differ by 0.2 eV or more. Most compounds, and interface energies, are unchecked. The calculated gaps are 0.11 to 0.14 eV under the measured ones in Hara's thesis (Kyoto University). So these values are this method's, and aren't known to be a real contact's.", "properties": {}}, "notes": ["every interface is clean and at 0 K; the search lets the outer 3 to 4 Å of each crystal mix, which for a reactive metal can take up most or all of the contact, as that may be only 11 Å thick", "the search is short and can miss the lowest arrangement, and the barriers have no image lowering or band bending", "the k-mesh is shifted to leave out the zone's centre, so states at a band's very edge aren't sampled; a negative barrier means that the Fermi level lies in the band, and its size is rough", "VASP supplied the band edges' small steps from the k-mesh to the true extrema, and the spin–orbit shift"], "caution": "Some of these results are doubtful; see the notes after them.", "electron_barrier_eV": 1.32, "hole_barrier_eV": 0.9, "hse06_band_gap_eV": 2.22, "interface_energy_J_per_m2": -4.93, "interface_energy_with_no_reservoir_J_per_m2": -2.54, "values_are": "means over the cells", "cells_without_a_result": 0, "barrier_standard_error_eV": 0.57, "barrier_standard_error_is": "from the difference between a cell's two interfaces", "chemical_potentials_against_the_elements_eV": {"Si": -0.36, "C": -0.36, "Ru": -1.77, "O": -0.89}, "cells": [{"contact_face": "(100)", "contact_strains_percent": [-0.9, -2.8], "area_angstrom2": 26.8, "formula": "C24O27Ru10Si29", "electron_barrier_eV": 1.32, "hole_barrier_eV": 0.9, "interface_energy_J_per_m2": -4.93, "rough_electron_barriers_at_the_semiconductors_upper_and_lower_faces_from_the_field_in_its_middle_eV": [0.75, 1.9], "k_mesh": [6, 6, 1], "largest_force_eV_per_angstrom": 0.263, "relaxation_settled": true, "thickest_mixed_layer_angstrom": 2.9, "contact_atoms": 37, "contact_atoms_over_3.6_angstrom_from_the_semiconductors": 14, "structure_from_the_learned_potential": {"lattice_angstrom": [[3.079, 4.354, 0.0], [-3.079, 4.354, 0.0], [-1.339, 0.51, 34.547]], "species": ["O", "O", "O", "O", "Ru", "Ru", "O", "O", "O", "O", "Si", "Si", "O", "O", "C", "C", "Si", "Si", "Si", "Si", "C", "C", "Si", "C", "Si", "C", "Si", "C", "Si", "C", "Si", "C", "Si", "C", "Si", "C", "Si", "C", "Si", "C", "Si", "C", "Si", "C", "Si", "C", "Si", "C", "Si", "C", "Si", "C", "Si", "C", "C", "C", "Si", "Si", "Si", "C", "Si", "C", "O", "Si", "Si", "O", "O", "O", "O", "Si", "Ru", "O", "O", "O", "O", "Ru", "Ru", "Ru", "O", "O", "O", "O", "Ru", "Ru", "O", "O", "O", "O", "Ru", "Ru"], "cartesian_positions_angstrom": [[-1.548, 5.032, -13.8], [1.558, 5.014, -13.784], [0.01, 7.182, -13.262], [-0.003, 2.861, -13.218], [-1.532, 6.329, -12.397], [1.54, 6.321, -12.395], [0.0, 5.326, -11.597], [0.005, 1.079, -11.442], [1.616, 3.388, -10.902], [-1.606, 3.388, -10.899], [0.003, 8.492, -10.326], [-0.005, 4.37, -10.157], [1.37, 5.325, -9.554], [-1.375, 5.326, -9.553], [-0.0, 3.198, -8.552], [0.0, 7.653, -8.526], [1.509, 6.539, -8.456], [-1.509, 6.541, -8.455], [-0.001, 4.334, -6.973], [0.0, 0.025, -6.968], [1.527, 5.45, -6.902], [-1.528, 5.451, -6.901], [-1.534, 6.534, -5.389], [-0.0, 7.631, -5.398], [-1.544, 2.179, -5.389], [-0.001, 3.263, -5.394], [-3.079, 4.354, -3.848], [-1.539, 5.442, -3.848], [0.0, 4.354, -3.848], [1.539, 5.442, -3.848], [-1.539, 6.531, -2.309], [0.0, 7.619, -2.309], [-1.539, 2.177, -2.309], [0.0, 3.265, -2.309], [-3.079, 4.354, -0.77], [-1.539, 5.442, -0.77], [0.0, 4.354, -0.77], [1.539, 5.442, -0.77], [-1.539, 6.531, 0.77], [0.0, 7.619, 0.77], [-1.539, 2.177, 0.77], [0.0, 3.265, 0.77], [-3.079, 4.354, 2.309], [-1.539, 5.442, 2.309], [0.0, 4.354, 2.309], [1.539, 5.442, 2.309], [-1.539, 6.531, 3.848], [0.0, 7.619, 3.848], [-1.539, 2.177, 3.848], [0.0, 3.265, 3.848], [-3.086, 4.35, 5.384], [-1.542, 5.432, 5.395], [0.005, 4.354, 5.382], [1.542, 5.45, 5.402], [-0.02, 7.609, 6.909], [0.017, 3.276, 6.922], [-1.526, 2.192, 6.946], [1.532, 2.15, 6.944], [0.081, 4.36, 8.456], [-1.538, 5.375, 8.503], [0.024, 8.635, 8.492], [1.546, 5.521, 8.56], [0.397, 3.268, 9.644], [0.887, 6.84, 9.901], [1.221, 1.947, 10.128], [-0.332, 5.999, 10.731], [-1.6, 3.124, 11.26], [0.388, 1.374, 11.363], [1.823, 3.824, 11.852], [-0.441, 0.68, 12.525], [0.107, 6.938, 12.612], [1.89, 6.128, 13.533], [-2.786, 4.173, 13.828], [-1.248, 6.29, 13.881], [0.24, 4.204, 13.949], [1.754, 4.765, 15.142], [-1.249, 4.778, 15.11], [0.291, 2.576, 14.961], [0.234, 5.479, 16.127], [0.238, 1.015, 16.267], [1.664, 3.237, 16.438], [-1.251, 3.214, 16.428], [0.216, 6.81, 17.511], [0.2, 2.499, 17.676], [-1.308, 6.037, 18.482], [-1.355, 1.668, 18.476], [-2.866, 3.836, 18.915], [0.196, 3.844, 18.999], [1.75, 4.676, 19.868], [-1.34, 4.686, 19.88]]}, "structure_relaxed_in_r2scan": {"lattice_angstrom": [[3.079, 4.354, 0.0], [-3.079, 4.354, 0.0], [-1.394, 0.514, 34.483]], "species": ["O", "O", "O", "O", "Ru", "Ru", "O", "O", "O", "O", "Si", "Si", "O", "O", "C", "C", "Si", "Si", "Si", "Si", "C", "C", "Si", "C", "Si", "C", "Si", "C", "Si", "C", "Si", "C", "Si", "C", "Si", "C", "Si", "C", "Si", "C", "Si", "C", "Si", "C", "Si", "C", "Si", "C", "Si", "C", "Si", "C", "Si", "C", "C", "C", "Si", "Si", "Si", "C", "Si", "C", "O", "Si", "Si", "O", "O", "O", "O", "Si", "Ru", "O", "O", "O", "O", "Ru", "Ru", "Ru", "O", "O", "O", "O", "Ru", "Ru", "O", "O", "O", "O", "Ru", "Ru"], "cartesian_positions_angstrom": [[-1.55, 5.07, -13.764], [1.552, 5.062, -13.749], [0.005, 7.211, -13.23], [-0.003, 2.885, -13.182], [-1.532, 6.343, -12.361], [1.535, 6.342, -12.358], [0.001, 5.358, -11.557], [0.001, 1.099, -11.437], [1.619, 3.409, -10.926], [-1.619, 3.408, -10.922], [-0.001, 8.522, -10.272], [-0.002, 4.384, -10.108], [1.399, 5.333, -9.569], [-1.4, 5.331, -9.565], [-0.001, 3.203, -8.548], [-0.001, 7.634, -8.528], [1.517, 6.536, -8.428], [-1.52, 6.536, -8.427], [-0.001, 4.337, -6.947], [-0.001, 0.017, -6.959], [1.531, 5.442, -6.901], [-1.533, 5.442, -6.9], [-1.531, 6.529, -5.385], [-0.0, 7.627, -5.397], [-1.549, 2.175, -5.385], [-0.001, 3.248, -5.388], [-3.079, 4.354, -3.848], [-1.539, 5.442, -3.848], [0.0, 4.354, -3.848], [1.539, 5.442, -3.848], [-1.539, 6.531, -2.309], [0.0, 7.619, -2.309], [-1.539, 2.177, -2.309], [0.0, 3.265, -2.309], [-3.079, 4.354, -0.77], [-1.539, 5.442, -0.77], [0.0, 4.354, -0.77], [1.539, 5.442, -0.77], [-1.539, 6.531, 0.77], [0.0, 7.619, 0.77], [-1.539, 2.177, 0.77], [0.0, 3.265, 0.77], [-3.079, 4.354, 2.309], [-1.539, 5.442, 2.309], [0.0, 4.354, 2.309], [1.539, 5.442, 2.309], [-1.539, 6.531, 3.848], [0.0, 7.619, 3.848], [-1.539, 2.177, 3.848], [0.0, 3.265, 3.848], [-3.084, 4.344, 5.388], [-1.545, 5.438, 5.402], [0.001, 4.357, 5.379], [1.544, 5.447, 5.402], [-0.03, 7.6, 6.916], [0.016, 3.281, 6.921], [-1.525, 2.193, 6.94], [1.523, 2.145, 6.954], [0.079, 4.34, 8.467], [-1.534, 5.354, 8.51], [0.009, 8.631, 8.494], [1.534, 5.516, 8.557], [0.396, 3.254, 9.664], [0.904, 6.812, 9.91], [1.238, 1.929, 10.112], [-0.328, 5.987, 10.751], [-1.612, 3.124, 11.282], [0.384, 1.366, 11.343], [1.83, 3.832, 11.862], [-0.424, 0.699, 12.524], [0.092, 6.941, 12.626], [1.937, 6.153, 13.543], [-2.776, 4.179, 13.819], [-1.256, 6.282, 13.853], [0.216, 4.275, 13.916], [1.73, 4.78, 15.138], [-1.266, 4.769, 15.115], [0.327, 2.662, 14.947], [0.215, 5.519, 16.126], [0.203, 1.052, 16.234], [1.654, 3.302, 16.467], [-1.34, 3.325, 16.54], [0.166, 6.839, 17.496], [0.146, 2.536, 17.625], [-1.369, 6.021, 18.444], [-1.397, 1.676, 18.453], [-2.929, 3.819, 18.93], [0.14, 3.836, 18.983], [1.691, 4.694, 19.849], [-1.398, 4.699, 19.859]]}}], "notes_on_the_results": {"notes": ["at hole barriers under 0.49 eV the Fermi level is inside r²SCAN's own valence band, whose holes may hold the barrier up", "in its cell the two crystals have mixed, so the interface isn't abrupt: the barrier there is that of the mixed layer found, and not of the contact's own crystal and face, and the interface energy includes the heat of that reaction, as far as this thin cell and short search let it go", "the search could add or remove atoms at the chemical potentials given, as if from a reservoir, and the interface energy includes what that gained; had the two crystals been their only source, with pure elements left over, the same cells would give −2.54 J/m², or less if those elements reacted in turn"]}, "run_times": ["structure search with the learned potential PET-MAD, 3 runs (90 to 137 atoms): 450 to 785 s each on 16 vCPUs (AMD EPYC, Intel Xeon).", "r²SCAN relaxation in our DFT code (90 atoms): 127 s on 16 vCPUs (AMD EPYC).", "r²SCAN single point in our DFT code (90 atoms): 382 s on 16 vCPUs (Intel Xeon)."]}